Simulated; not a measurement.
{"material": "amorphous SiO₂/largely crystalline HfO₂ with an oxide layer of 50% Ga and 50% In", "family": "dipole layers between amorphous silica and largely crystalline hafnia", "design": {"dopant": "Ga", "codopant": "In", "share": 50}, "added_cations_1e14_per_cm2": {"Ga": 3.63, "In": 3.63}, "method": "Learned potentials made this structure. NEP89 quenched the two films, and PET-MAD relaxed them, and then, with every mass set to 25 u, melted the middle of the stack at 5000 K, held it at 3200 K for 4.5 ps, cooled it to 1400 K in 9 ps and then to 100 K, and relaxed it. r²SCAN at 500 eV (PAW, Γ point, dipole correction) then relaxed it for up to 12 steps, towards 0.12 eV/Å. Atoms tagged 0 stayed where the potentials put them, and those tagged 2 moved as one body. The undoped stacks' and crystalline oxides' values were calculated beforehand in the DFT code, with the same PAW files. A threshold shift is the vacuum step of a blank, which is the same stack with a layer of HfO₂, less this stack's.", "check_against_measurements": "This method missed its check: for six elements, differences between mean shifts were 0.32 V off, where 0.25 was allowed and predicting no change gives 0.44. That supports a large change's direction, and not its size. The other quantities are unchecked. No measured shift was compared for Ga. No measured shift was compared for In.", "limits": "There is no silicon channel, gate metal or fixed charge, and the layer was put at the interface by hand. The potentials have no explicit long-range electrostatics. PET-MAD's energies favour large dipoles more than r²SCAN's do, so it probably exaggerates differences between layers. The slab's free faces can set its gap. The melt's height is fixed by an assumed volume for each oxide, which the added thickness mostly repeats.", "note": "This is one small glass. Its step scatters from glass to glass by 0.6 to 1.2 V, depending on the layer, so only the mean of many is a prediction. A state's shares are as the DFT code divides it among the atoms, and another division would give other shares.", "zero_of_the_shifts": "The blank only adds HfO₂ to HfO₂, which should shift nothing, yet its vacuum step lies 0.26 ± 0.05 V from that of the stack with no layer, for an unknown cause. So the zero of these shifts is unsure by about that much, and those from the blank were mostly more negative than the measured ones. This layer's mean shift is negative from the blank and positive from the stack with no layer, so the calculation doesn't show which way it moves a threshold.", "threshold_shift_of_all_cells_V": {"mean": -0.091, "standard_error": 0.069, "cells": 128, "mean_from_the_stack_with_no_layer": 0.173}, "r2SCAN": {"vacuum_step_hafnia_less_silica_eV": -1.641, "slab_gap_eV": 3.499, "highest_filled_state_shares": {"Si": 0.01, "O": 0.95, "Hf": 0.03, "In": 0.0, "Ga": 0.0}, "lowest_empty_state_shares": {"Si": 0.04, "O": 0.55, "Hf": 0.03, "In": 0.34, "Ga": 0.05}, "threshold_shift_V": 0.374, "largest_force_left_eV_per_angstrom": 0.116, "dopants": {"Ga": {"effective_coordination_number": 4.28, "oxygen_bond_angstrom": 1.871, "share_of_its_oxygens_on_Si": 0.5, "share_of_its_oxygens_on_Hf": 0.38}, "In": {"effective_coordination_number": 4.59, "oxygen_bond_angstrom": 2.113, "share_of_its_oxygens_on_Si": 0.65, "share_of_its_oxygens_on_Hf": 0.29}}, "Si_O_Si_bridges": 40, "oxygens_on_one_Si": 16, "O_O_bonds": 0}, "structure_from_the_learned_potentials": {"cell_angstrom": [10.5, 10.5, 29.0], "elements": "Si O Si O O O O O O Si O O Si O O O Si O O O Si O O O Si O O O O O Si O Si Si Si Si Si Si O O O O O Si Si O O O Si O O Si O Si Si O O Si O Si O O O O Si O O O O O Si O O O O Hf O O O O Hf O O Hf O Hf Hf O O O O O Hf O Hf O Hf O Hf Hf Hf O Hf O Hf O Hf O Hf O O Hf O O Hf O Hf O O O O O O Hf Hf Hf Hf O O O O Hf O O O O O O O O O Hf O O O O O In O In O In Ga Ga Ga O O O Ga O O In O O", "tags": "11010110011110111000000011111010111100011100100100101001100110111001000112222112122212121111211211121212221122211211221112111221122222221111221211111111111111111111", "positions_angstrom": [[4.57, 4.367, 15.334], [7.478, 10.239, 12.297], [9.562, 9.841, 6.582], [9.654, 8.896, 11.77], [8.583, 8.67, 5.974], [1.073, 7.202, 11.436], [9.243, 1.685, 12.619], [3.155, 3.699, 8.137], [9.185, 4.072, 5.877], [3.998, 6.741, 10.748], [5.511, 6.27, 10.722], [3.256, 0.064, 10.403], [8.041, 7.383, 9.53], [2.905, 9.26, 7.87], [3.689, 8.106, 9.973], [5.985, 3.728, 9.886], [2.731, 9.311, 9.48], [1.441, 1.63, 7.573], [7.373, 2.01, 6.057], [2.531, 6.176, 7.587], [7.741, 3.559, 6.508], [5.068, 5.57, 7.867], [2.299, 7.861, 5.646], [6.284, 1.317, 8.328], [2.977, 0.174, 12.013], [1.506, 2.906, 9.955], [9.655, 7.56, 9.51], [7.062, 4.704, 12.008], [7.633, 9.241, 16.704], [8.574, 0.166, 7.599], [8.036, 8.721, 12.193], [7.752, 3.458, 8.164], [2.115, 7.694, 12.591], [6.92, 2.54, 9.239], [6.641, 5.12, 10.529], [7.804, 1.32, 12.032], [7.122, 0.737, 7.072], [2.515, 6.272, 5.969], [0.587, 4.054, 7.593], [2.183, 9.329, 12.561], [5.514, 8.245, 15.373], [3.249, 5.545, 9.965], [2.121, 0.061, 5.669], [1.067, 1.28, 6.004], [6.062, 9.507, 16.202], [4.037, 5.784, 5.493], [10.129, 0.573, 5.67], [1.149, 9.208, 9.856], [3.575, 5.255, 8.421], [0.416, 9.106, 7.094], [7.783, 3.531, 16.254], [7.108, 8.424, 6.673], [0.341, 3.839, 15.844], [5.492, 5.781, 6.306], [1.964, 9.177, 6.544], [7.421, 8.126, 10.812], [1.596, 7.18, 14.013], [1.657, 3.068, 8.309], [7.347, 8.009, 8.232], [2.05, 2.997, 11.524], [7.777, 5.786, 9.605], [6.373, 9.893, 6.514], [3.518, 6.936, 12.284], [1.802, 1.363, 12.211], [0.109, 8.231, 10.623], [0.985, 2.749, 5.295], [1.237, 5.369, 5.421], [7.698, 1.814, 10.465], [6.233, 7.219, 6.04], [6.572, 4.59, 5.98], [0.334, 4.105, 5.992], [3.63, 3.22, 11.68], [9.659, 8.864, 18.654], [2.363, 8.122, 21.885], [0.6, 3.189, 23.7], [4.112, 7.008, 22.171], [5.858, 5.602, 21.686], [0.541, 0.99, 19.912], [4.054, 1.563, 19.991], [7.616, 0.382, 23.637], [5.794, 0.19, 19.484], [4.108, 3.193, 23.698], [0.607, 0.38, 23.643], [4.106, 1.758, 22.173], [1.141, 3.91, 12.469], [0.612, 7.006, 22.178], [9.505, 5.109, 19.672], [7.604, 3.191, 23.696], [6.085, 0.415, 15.443], [9.622, 3.642, 18.109], [7.721, 6.551, 16.244], [2.059, 9.092, 18.563], [9.355, 4.341, 23.273], [9.932, 5.943, 14.7], [5.862, 5.548, 19.603], [2.351, 0.345, 21.688], [9.157, 0.069, 19.616], [4.216, 4.279, 19.578], [7.68, 2.63, 17.983], [2.354, 4.34, 23.273], [2.419, 0.266, 19.551], [5.856, 2.873, 21.878], [9.111, 4.994, 16.329], [4.105, 5.632, 23.639], [0.602, 1.755, 22.171], [4.119, 8.441, 23.7], [7.867, 7.69, 18.124], [0.583, 6.733, 19.961], [5.857, 4.342, 23.267], [7.612, 8.441, 23.698], [5.863, 8.125, 21.876], [3.934, 8.041, 18.502], [0.661, 4.196, 20.127], [9.355, 5.601, 21.692], [2.275, 5.252, 19.544], [2.405, 6.664, 18.056], [9.365, 9.594, 23.269], [9.366, 8.123, 21.884], [5.839, 1.736, 18.098], [9.198, 1.104, 17.804], [7.352, 9.42, 19.413], [0.617, 8.438, 23.705], [5.163, 9.596, 17.602], [3.974, 2.816, 18.205], [0.684, 2.521, 17.269], [7.608, 1.757, 22.167], [5.865, 9.59, 23.268], [7.704, 6.67, 20.012], [4.167, 9.498, 19.893], [5.86, 0.348, 21.686], [7.603, 5.634, 23.645], [7.612, 7.008, 22.172], [4.109, 0.382, 23.641], [2.353, 2.869, 21.888], [9.361, 0.348, 21.682], [2.349, 5.597, 21.69], [5.648, 5.324, 14.505], [4.211, 0.378, 12.965], [4.066, 6.758, 20.082], [2.48, 1.375, 17.839], [0.606, 5.63, 23.65], [2.364, 9.591, 23.273], [7.64, 1.459, 19.996], [9.354, 2.876, 21.88], [2.151, 3.809, 18.025], [3.09, 4.889, 15.114], [4.709, 2.931, 14.476], [9.676, 10.012, 16.394], [0.419, 1.122, 15.701], [5.356, 3.809, 12.637], [9.461, 6.247, 17.982], [1.285, 4.9, 14.235], [5.384, 1.221, 14.035], [0.741, 7.74, 18.275], [10.468, 7.702, 14.759], [5.826, 7.021, 18.23], [0.277, 8.203, 16.502], [7.375, 4.229, 19.206], [6.633, 6.926, 14.749], [6.556, 2.018, 12.837], [7.668, 7.76, 13.428], [0.184, 0.731, 13.618], [9.878, 9.42, 14.35], [4.887, 4.044, 16.889]]}, "structure_after_r2SCAN": {"cell_angstrom": [10.5, 10.5, 29.0], "elements": "Si O Si O O O O O O Si O O Si O O O Si O O O Si O O O Si O O O O O Si O Si Si Si Si Si Si O O O O O Si Si O O O Si O O Si O Si Si O O Si O Si O O O O Si O O O O O Si O O O O Hf O O O O Hf O O Hf O Hf Hf O O O O O Hf O Hf O Hf O Hf Hf Hf O Hf O Hf O Hf O Hf O O Hf O O Hf O Hf O O O O O O Hf Hf Hf Hf O O O O Hf O O O O O O O O O Hf O O O O O In O In O In Ga Ga Ga O O O Ga O O In O O", "tags": "11010110011110111000000011111010111100011100100100101001100110111001000112222112122212121111211211121212221122211211221112111221122222221111221211111111111111111111", "positions_angstrom": [[4.506, 4.416, 15.247], [7.515, 10.276, 12.232], [9.562, 9.841, 6.582], [9.689, 8.914, 11.682], [8.583, 8.67, 5.974], [1.092, 7.19, 11.37], [9.198, 1.787, 12.617], [3.155, 3.699, 8.137], [9.185, 4.072, 5.877], [4.014, 6.754, 10.743], [5.527, 6.285, 10.72], [3.26, 0.095, 10.361], [8.067, 7.377, 9.502], [2.905, 9.26, 7.87], [3.714, 8.13, 9.986], [5.995, 3.736, 9.899], [2.75, 9.321, 9.468], [1.441, 1.63, 7.573], [7.373, 2.01, 6.057], [2.531, 6.176, 7.587], [7.741, 3.559, 6.508], [5.068, 5.57, 7.867], [2.299, 7.861, 5.646], [6.284, 1.317, 8.328], [2.97, 0.183, 11.966], [1.488, 2.904, 9.936], [9.681, 7.545, 9.448], [7.083, 4.734, 12.007], [7.504, 9.178, 16.505], [8.574, 0.166, 7.599], [8.083, 8.766, 12.129], [7.752, 3.458, 8.164], [2.108, 7.7, 12.545], [6.917, 2.548, 9.23], [6.667, 5.135, 10.525], [7.793, 1.368, 11.993], [7.122, 0.737, 7.072], [2.515, 6.272, 5.969], [0.587, 4.054, 7.593], [2.189, 9.327, 12.488], [5.411, 8.293, 15.082], [3.261, 5.56, 9.963], [2.121, 0.061, 5.669], [1.067, 1.28, 6.004], [5.956, 9.498, 15.994], [4.037, 5.784, 5.493], [10.129, 0.573, 5.67], [1.166, 9.22, 9.818], [3.575, 5.255, 8.421], [0.416, 9.106, 7.094], [7.626, 3.507, 15.978], [7.108, 8.424, 6.673], [0.218, 3.849, 15.676], [5.492, 5.781, 6.306], [1.964, 9.177, 6.544], [7.455, 8.131, 10.777], [1.52, 7.217, 13.951], [1.657, 3.068, 8.309], [7.347, 8.009, 8.232], [2.05, 2.996, 11.486], [7.793, 5.786, 9.585], [6.373, 9.893, 6.514], [3.513, 6.932, 12.276], [1.792, 1.366, 12.16], [0.135, 8.221, 10.554], [0.985, 2.749, 5.295], [1.237, 5.369, 5.421], [7.732, 1.831, 10.424], [6.233, 7.219, 6.04], [6.572, 4.59, 5.98], [0.334, 4.105, 5.992], [3.632, 3.196, 11.611], [9.486, 8.808, 18.499], [2.161, 8.053, 21.636], [0.398, 3.12, 23.451], [3.91, 6.94, 21.923], [5.655, 5.533, 21.437], [0.345, 0.976, 19.646], [3.871, 1.52, 19.761], [7.414, 0.313, 23.388], [5.611, 0.148, 19.238], [3.906, 3.124, 23.449], [0.404, 0.311, 23.394], [3.904, 1.689, 21.924], [1.144, 3.893, 12.437], [0.41, 6.937, 21.929], [9.305, 5.038, 19.431], [7.402, 3.123, 23.447], [6.08, 0.446, 15.321], [9.407, 3.581, 17.874], [7.565, 6.516, 16.055], [1.866, 9.076, 18.324], [9.152, 4.272, 23.024], [9.822, 5.952, 14.501], [5.662, 5.493, 19.335], [2.148, 0.276, 21.439], [8.946, 0.037, 19.376], [4.021, 4.226, 19.415], [7.472, 2.602, 17.692], [2.152, 4.272, 23.024], [2.23, 0.236, 19.307], [5.654, 2.804, 21.629], [8.954, 4.97, 16.086], [3.902, 5.564, 23.39], [0.4, 1.686, 21.922], [3.916, 8.372, 23.451], [7.705, 7.64, 17.921], [0.404, 6.681, 19.73], [5.655, 4.274, 23.018], [7.409, 8.372, 23.449], [5.66, 8.056, 21.628], [3.757, 8.012, 18.257], [0.48, 4.146, 19.838], [9.153, 5.532, 21.443], [2.096, 5.236, 19.302], [2.217, 6.652, 17.811], [9.163, 9.525, 23.02], [9.163, 8.054, 21.636], [5.639, 1.697, 17.859], [8.944, 1.049, 17.563], [7.161, 9.376, 19.183], [0.414, 8.369, 23.456], [5.014, 9.561, 17.359], [3.827, 2.802, 18.018], [0.548, 2.537, 17.111], [7.405, 1.688, 21.918], [5.663, 9.522, 23.019], [7.504, 6.608, 19.774], [3.975, 9.461, 19.637], [5.657, 0.28, 21.437], [7.401, 5.565, 23.396], [7.41, 6.94, 21.923], [3.906, 0.313, 23.392], [2.151, 2.8, 21.639], [9.158, 0.279, 21.433], [2.146, 5.528, 21.441], [5.542, 5.36, 14.349], [4.19, 0.378, 12.93], [3.865, 6.718, 19.824], [2.34, 1.373, 17.631], [0.404, 5.561, 23.401], [2.161, 9.522, 23.024], [7.426, 1.413, 19.76], [9.152, 2.807, 21.631], [2.031, 3.819, 17.774], [3.018, 4.926, 15.064], [4.647, 2.966, 14.417], [9.507, 10.018, 16.19], [0.337, 1.132, 15.599], [5.336, 3.845, 12.566], [9.304, 6.191, 17.759], [1.224, 4.962, 14.158], [5.335, 1.284, 13.96], [0.555, 7.715, 18.062], [10.313, 7.725, 14.554], [5.643, 6.995, 17.992], [0.064, 8.196, 16.311], [7.176, 4.18, 18.958], [6.548, 6.954, 14.547], [6.504, 2.045, 12.743], [7.743, 7.801, 13.374], [0.17, 0.815, 13.532], [9.822, 9.488, 14.167], [4.847, 4.124, 16.811]]}, "run_times": ["melt and quench of 2 cells with the learned potential PET-MAD, 64 runs (164 atoms): 2,065 to 4,685 s each on 4 vCPUs (AMD EPYC, Intel Xeon).", "r²SCAN relaxation, 128 runs (164 atoms): 97 to 764 s each on 16 vCPUs (AMD EPYC, Intel Xeon).", "HSE06 single point, 4 runs (164 atoms): 404 to 773 s each on 16 vCPUs (AMD EPYC, Intel Xeon)."]}